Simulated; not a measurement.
{"formula": "CsDySiS4", "space_group": "P2_12_12_1", "property": "Pockels effect", "method": {"name": "r²SCAN perturbation theory for χ⁽²⁾, the Raman tensors and the Born charges, and r²SCAN+rVV10 finite displacements for the vibrations at Γ, in a clamped cell at 0 K and at low optical frequency", "program": "Our DFT code, with our own scripts for combining those by Veithen, Gonze and Ghosez's formula", "known_error": "In our tests on ten bulk crystals with gaps over 1.5 eV in r²SCAN, a main entry was typically 16% from the measured one and 0.6 to 1.3 times it, but three or four times off against films of AlN and GaN, and other entries were rougher."}, "notes": ["r is in Voigt's notation, with x, y and z along a, b and c. Symmetry gives the entries that aren't listed, and all change sign in the inverted crystal.", "Each largest value is over all polarisations of the light and directions of the field. The field's sense, which isn't given, is the one that makes r positive, and its parts' signs follow that.", "A field E changes the refractive index n by −n³rE/2.", "The tests that give the known error had no compound of Dy.", "The remaining notes are on the crystal's structure and ground state.", "Dy is calculated as trivalent, with its 4f electrons held in the core, so their moment and levels are left out. Its PAW file is pslibrary's, regenerated with an added f projector that was set by agreement with VASP.", "The gap in r²SCAN+rVV10 is usually too narrow, but the 4f levels that are left out, above all Pr's and Tb's, can really lie inside a wide gap, and make the real one narrower still."], "structure": {"cell": {"a": 6.3, "b": 6.656, "c": 17.561}, "sites": [["Cs", "4a", -0.0009, 0.0102, 0.0313], ["Dy", "4a", 0.2074, 0.5178, 0.7281], ["Si", "4a", 0.21, 0.0201, 0.3332], ["S", "4a", 0.0556, 0.5155, 0.0949], ["S", "4a", 0.0657, 0.7471, 0.8539], ["S", "4a", 0.1036, 0.2458, 0.8449], ["S", "4a", 0.109, 0.0742, 0.22]], "relaxed_in": "r²SCAN+rVV10", "starting_structure": "a measured one from the Crystallography Open Database"}, "values": {"largest_r_pm_per_V": 0.7, "largest_n3r_pm_per_V": 6.05, "largest_n3r_over_the_permittivity_along_the_field_pm_per_V": 0.65, "of_the_largest_r": {"light_polarised": "at θ = 45° from z and φ = 0° from x", "field": "along b", "electrons_part_pm_per_V": 0.16, "ions_part_pm_per_V": 0.53, "clamped_permittivity_along_the_field": 9.35, "vibrations_that_give_most": [{"frequency_cm-1": 103, "part_pm_per_V": 0.48, "kinetic_energy": "68% on S and 23% on Dy"}, {"frequency_cm-1": 277, "part_pm_per_V": -0.16, "kinetic_energy": "91% on S"}, {"frequency_cm-1": 136, "part_pm_per_V": 0.15, "kinetic_energy": "80% on S and 12% on Si"}]}, "r_pm_per_V": {"r52": 0.7, "r63": 0.3, "r41": 0.26}, "electrons_parts_pm_per_V": {"r52": 0.16, "r63": 0.14, "r41": 0.17}, "ions_parts_pm_per_V": {"r52": 0.53, "r63": 0.16, "r41": 0.1}, "refractive_indices_for_light_polarised": {"along a": 2.161, "along b": 2.12, "along c": 1.953}}, "ground_state": {"method": "r²SCAN+rVV10", "program": "our DFT code", "energy_above_hull_meV_per_atom": 0, "magnetic_order_without_4f_moments": "none"}, "notes_on_the_results": {"notes": ["The electrons' response keeps r²SCAN's own gap, which is about 3.4 eV on its k-mesh, though a mesh can miss the band edges. The cell is clamped, as above its acoustic resonances, so the part that a piezoelectric strain adds is left out.", "The product n³r is largest for about the same light and field as r.", "The ratio of n³r to the clamped permittivity along the field is largest for about the same light and field as r.", "The remaining notes are on the crystal's structure and ground state.", "An estimate puts this formula's other structure higher. It rests on a stored DFT result in our DFT code's r²SCAN, shifted by a fit to the scale of our DFT code's r²SCAN+rVV10. Only the shift depends on a structure that a learned potential relaxed."]}, "run_times": {"this_property": ["Our DFT code, r²SCAN DFPT Raman tensors and χ⁽²⁾ with their ground state (28 atoms, 9 k-points, 72-point k-mesh for the field's response in a reduced basis): 37 min on 16 vCPUs (AMD EPYC).", "Our DFT code, r²SCAN+rVV10 finite-difference Γ-point phonons with their ground state (28 atoms, 12 k-points): 43 min on 16 vCPUs (AMD EPYC).", "Our DFT code, r²SCAN DFPT permittivity and Born charges with their ground state (28 atoms, 12 k-points, 72-point k-mesh for the field's response in a reduced basis): 4.4 min on 16 vCPUs (AMD EPYC).", "Together these used 23 vCPU-hours."]}}